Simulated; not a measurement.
{"formula": "Ti6Ga2C", "space_group": "P4/mmm", "property": "relaxed structure and formation energy", "method": {"name": "r²SCAN", "program": "dft", "known_error": "On alloys and other crystals with few anions or none in our tests, it missed measured formation enthalpies by 0.05 eV per atom and volumes by 1.5% on average. Its competing phases and elements may have used one too. Put on one zero, their energies agreed within 0.13 meV per atom in nine of ten, but about one magnetic run in fifty ended in another state."}, "notes": ["A learned potential took the relaxation's first steps, and DFT finished it. No distortion of lower symmetry was looked for, except any that an order of spins or orbitals brings, so the crystal may be unstable against one.", "The hull is built from a list of measured and predicted phases of these elements, in the same method. Most of those were relaxed by a learned potential and then loosely by DFT, which in a few left the potential's cell as it was.", "In our tests the cohesive energies of 22 transition metals missed by 0.4 eV per atom on average, and a compound carries its elements' errors in proportion.", "The states at the Fermi level are averaged over about 0.1 eV.", "A label such as Ti1 counts that element's sites, in the structure's order.", "The formation energy is relative to ω-Ti (lower in r²SCAN than its usual form), α-Ga and graphite.", "Our list of phases has no other structure of this formula, so none was compared.", "r²SCAN can give a metal moments that are too large, or that the real one lacks, and can choose the wrong order."], "structure": {"cell": {"a": 4.143, "c": 7.948}, "sites": [["Ti", "2e", 0, 0.5, 0.5], ["Ti", "2f", 0, 0.5, 0], ["Ti", "2g", 0, 0, 0.2652], ["Ga", "2h", 0.5, 0.5, 0.2514], ["C", "1a", 0, 0, 0]], "relaxed_in": "r²SCAN", "before_relaxation": {"source": "a calculated one, made by putting other elements into a structure from the Materials Project or the Crystallography Open Database and relaxing it with the learned potential PET-OMat", "space_group": "P4/mmm", "cell": {"a": 4.147, "c": 7.985}, "sites": [["Ti", "2e", 0, 0.5, 0.5], ["Ti", "2f", 0, 0.5, 0], ["Ti", "2g", 0, 0, 0.2627], ["Ga", "2h", 0.5, 0.5, 0.2529], ["C", "1a", 0, 0, 0]]}}, "values": {"formation_energy_eV_per_atom": -0.539, "energy_above_hull_meV_per_atom": 36, "cohesive_energy_eV_per_atom": 5.14, "band_gap_eV": 0.0, "states_at_fermi_level_per_eV_per_atom": 0.7, "unenhanced_sommerfeld_coefficient_mJ_per_K2_per_mol_of_atoms": 1.66, "density_g_per_cm3": 5.34, "volume_Å3_per_atom": 15.16, "magnetic_order": "antiferromagnetic", "kind_of_order_is_decided_in_this_method": true, "net_moment_μB_per_formula_unit": 0.0, "dimensions_of_bonding": 3, "is_polar": false, "nearest_neighbours_Å": {"Ti–C": 2.07, "Ti–Ti": 2.79, "Ti–Ga": 2.86}, "neighbours": {"Ti1": "8 Ti (4 at 2.79 and 4 at 2.93 Å) and 4 Ga at 2.86 Å [cuboctahedron]", "Ti2": "2 C at 2.07 Å (180° apart), 4 Ga at 2.88 Å and 8 Ti (4 at 2.93 and 4 at 2.96 Å)", "Ti3": "1 C at 2.11 Å, 8 Ti (4 at 2.79 and 4 at 2.96 Å) and 4 Ga at 2.93 Å", "Ga": "12 Ti (4 at 2.86, 4 at 2.88 and 4 at 2.93 Å) [cuboctahedron]", "C": "6 Ti (4 at 2.07 and 2 at 2.11 Å) [CTi₆ octahedron]"}, "shortest_distances_of_other_pairs_Å": {"Ga–Ga": 3.95}, "lowest_mixture_of_other_formulas": [{"formula": "Ti3GaC", "space_group": "Cmcm", "share_of_atoms": 0.556, "formation_energy_eV_per_atom": -0.757, "structure_is_from": "OQMD"}, {"formula": "Ti3Ga", "space_group": "P6_3/mmc", "share_of_atoms": 0.444, "formation_energy_eV_per_atom": -0.346, "structure_is_from": "the Materials Project"}], "energy_above_that_mixture_meV_per_atom": 36}, "run_times": {"relaxation_and_ground_state": ["The learned potential PET-MAD, first guess at the structure, which DFT may not use (9 atoms): 12 s on 4 vCPUs (AMD EPYC).", "r²SCAN single point, 10 runs: from 7 s (9 atoms, 216 k-points, light settings) to 45 s (18 atoms, 144 k-points, spin-polarised, light settings) on 4 vCPUs (AMD EPYC), summing to 3.7 min.", "r²SCAN single point, 6 runs (spin-polarised): from 14 s (9 atoms, 648 k-points) to 28 s (18 atoms, 147 k-points, light settings) on 16 vCPUs (AMD EPYC), summing to 2.2 min.", "r²SCAN relaxation, 3 runs (spin-polarised): from 13 s (9 atoms, 294 k-points, 5 steps) to 27 s (18 atoms, 147 k-points, 5 steps) on 16 vCPUs (AMD EPYC), summing to 62 s.", "r²SCAN single point, 3 runs (spin-polarised, light settings): from 35 s (9 atoms, 216 k-points) to 78 s (18 atoms, 144 k-points) on 4 vCPUs (AMD EPYC), summing to 2.7 min.", "r²SCAN single point (18 atoms, 108 k-points, spin-polarised, light settings): 35 s on 16 vCPUs (AMD EPYC).", "r²SCAN single point with band energies (9 atoms, 648 k-points, bands at 282 k-points, spin-polarised): 23 s on 16 vCPUs (AMD EPYC).", "Together these used 93 vCPU-minutes."]}}